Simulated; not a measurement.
{"material": "amorphous B₄₉C₂₄H₁₇N₁₀ at 2.634 g/cm³", "nominal_atomic_percent": {"B": 49.0, "C": 24.0, "H": 17.0, "N": 10.0}, "how_its_cells_were_made": "Learned potentials (NEPs) cooled 6 melts of about 113 atoms (starting temperature 3500 to 4000 K) at 34 to 490 K/ps, at the stated density. Of several coolings of each, the amorphous one of lowest energy was annealed by the learned potential PET-MAD. The amorphous ones were 6 from NEP89. VASP, in r²SCAN+rVV10 without spin, then relaxed each glass's atoms at 0 K. Springs hindered gas molecules from forming while it was hot. The density is an input. So fast a quench leaves far more dangling bonds than a real film has, and the composition may really crystallise or unmix.", "cell": "Number 3 of 6. One cell's values scatter about the glass's.", "atoms_in_the_cell": {"B": 56, "C": 27, "H": 19, "N": 11}, "structure": {"method": "A learned potential's quench, last relaxed in r²SCAN+rVV10 by our DFT code.", "cubic_cell_side_angstrom": 8.859, "positions_angstrom": {"B": [[0.72, 5.04, 6.89], [5.48, 6.11, 5.47], [7.66, 2.51, 7.85], [8.38, 1.11, 6.94], [7.71, 8.71, 8.01], [7.52, 4.6, 1.47], [5.65, 5.85, 7.44], [5.02, 7.21, 3.34], [5.23, 6.36, 0.96], [4.99, 0.08, 8.51], [4.35, 2.17, 3.89], [1.89, 0.02, 2.92], [0.09, 3.57, 1.58], [6.72, 3.85, 8.11], [0.49, 2.22, 8.02], [1.3, 2.45, 1.21], [8.29, 4.43, 6.0], [0.05, 4.93, 0.26], [3.39, 7.26, 1.29], [4.23, 4.38, 4.52], [4.7, 4.32, 0.58], [2.26, 2.2, 2.78], [8.27, 6.13, 3.53], [7.57, 6.17, 0.66], [3.97, 2.76, 8.79], [0.11, 8.4, 6.83], [6.72, 0.91, 5.6], [4.18, 4.27, 7.7], [3.36, 6.89, 3.78], [7.86, 2.14, 1.65], [1.22, 6.47, 2.22], [5.75, 3.76, 5.7], [6.51, 2.31, 0.33], [8.06, 1.25, 0.08], [1.76, 7.0, 5.72], [0.56, 3.96, 3.3], [1.89, 5.51, 4.56], [1.21, 0.99, 6.95], [6.91, 0.03, 3.28], [5.34, 0.0, 5.14], [7.87, 6.69, 5.03], [4.18, 7.92, 6.17], [2.52, 0.36, 4.68], [8.75, 3.84, 7.71], [2.76, 6.26, 8.63], [6.41, 3.04, 2.05], [3.28, 2.42, 6.14], [6.17, 8.12, 6.41], [8.2, 7.21, 1.95], [0.33, 6.74, 0.65], [7.85, 3.43, 2.77], [2.68, 7.91, 8.07], [8.12, 3.63, 4.42], [4.13, 3.18, 1.66], [0.27, 8.05, 8.54], [2.61, 4.79, 1.17]], "C": [[3.2, 1.09, 3.42], [6.28, 6.63, 8.63], [3.79, 5.75, 0.9], [1.48, 2.63, 5.14], [7.62, 0.78, 4.35], [5.77, 6.21, 2.41], [5.16, 1.7, 8.59], [6.28, 8.1, 8.01], [7.24, 5.99, 2.32], [4.35, 8.47, 1.03], [8.47, 5.99, 6.46], [4.33, 2.99, 5.2], [7.32, 2.06, 6.39], [3.35, 5.59, 7.14], [3.19, 5.24, 3.89], [2.93, 7.8, 5.1], [2.16, 1.41, 5.76], [6.27, 4.0, 0.69], [1.14, 0.88, 1.8], [7.24, 3.31, 5.57], [2.05, 5.61, 6.33], [1.44, 5.63, 0.69], [8.51, 0.78, 1.69], [5.11, 2.45, 2.6], [0.22, 7.27, 5.82], [4.47, 6.4, 6.58], [2.67, 3.15, 1.35]], "H": [[5.38, 1.25, 5.2], [6.31, 4.89, 3.99], [8.32, 1.56, 4.11], [3.41, 0.69, 7.22], [5.1, 1.48, 2.11], [7.74, 6.2, 7.2], [1.2, 8.83, 3.96], [5.3, 5.26, 2.63], [1.74, 3.55, 5.67], [3.82, 0.51, 2.78], [8.27, 8.79, 4.63], [1.46, 2.09, 8.78], [2.28, 3.39, 7.66], [2.99, 4.84, 2.9], [5.32, 1.89, 7.51], [1.66, 0.44, 0.95], [3.63, 0.43, 1.14], [0.45, 2.47, 5.44], [5.09, 8.64, 1.8]], "N": [[5.65, 8.41, 3.75], [3.24, 3.05, 7.5], [6.56, 6.96, 5.59], [1.43, 8.62, 7.88], [3.79, 8.66, 7.49], [0.8, 5.55, 3.43], [2.38, 7.43, 2.48], [5.59, 4.9, 4.7], [5.66, 4.3, 7.16], [1.53, 2.94, 3.74], [7.72, 8.56, 2.11]]}}, "density": {"method": "It's an input.", "g_per_cm3": 2.63}, "pressure": {"method": "The static pressure at that density, in r²SCAN+rVV10 by our DFT code.", "known_error": "It was within 1.5 GPa of VASP's in 19 films. It depends on the quench, and isn't a prediction of a deposited film's stress.", "caution": "Some of these results are doubtful; see the notes after them.", "gpa": 18.7, "notes_on_the_results": {"caution": ["At this density the quenched network is strongly compressed, so the values below aren't those of a film that is free of stress."]}}, "thermal_conductivity": {"method": "Calculated by the harmonic theory of Allen and Feldman, in r²SCAN+rVV10 without spin, by our plane-wave PAW DFT code. That relaxed the cell's atoms again at its volume, to 0.003 eV/Å, and found its force constants by perturbation theory, at 500 eV and the k-point (¼, ¼, ¼). They were interpolated to 4×4×4 wavevectors, with the long-ranged forces of the Born charges. A mode's diffusivity sums its couplings to the others by the heat flux, and we gave that sum's delta function a Gaussian's standard deviation of 2.3 meV, which is four spacings of the lower half of the modes. The modes have Bose–Einstein statistics, and the structure is frozen at every temperature. Anharmonicity, the long free paths of sound waves, any electrons' heat and a film's interfaces are left out.", "known_error": "It failed its check, and can read far too low. For 17 films of silicon nitride, silicon and carbon at room temperature, it gave a median 0.7 of the measured value, and 0.4 to 1.0 for eight in ten. It told them apart no better than one constant does. Hydrogenated silicon came out at a third of the measured value, and a bulk diamond-like carbon at under a tenth. Three carbon films read 0.8 to 1.5 at room temperature, and 0.4 to 0.9 at 100 K.", "cautions": ["Some of these results are doubtful; see the notes after them."], "at_300_k_w_per_m_k": 1.72, "along_x_y_and_z_at_300_k_w_per_m_k": [1.81, 1.76, 1.59], "by_temperature_w_per_m_k": {"100 K": 0.447, "150 K": 0.823, "200 K": 1.18, "250 K": 1.48, "300 K": 1.72, "400 K": 2.06, "500 K": 2.28, "600 K": 2.42}, "notes_on_the_results": {"cautions": ["In this cell, halving or doubling the Gaussian changes the value at 100 K by 24%."]}}, "dielectric_response": {"method": "Perturbation theory in r²SCAN+rVV10 by our DFT code, on a shifted 2×2×2 mesh, with the ions' part from the harmonic modes at Γ. One soft mode can dominate that part in a cell.", "known_error": "These weren't checked against measurements, and defect levels in a quenched cell's gap can inflate them. In 16 cells the electronic constant was a median 7% above that of a method in VASP, and the static one 11%.", "electronic_dielectric_constant": 14.6, "static_dielectric_constant": 20.8, "mean_born_charges_e": {"B": 0.95, "C": -1.14, "H": 0.09, "N": -2.2}}, "run_times": ["r²SCAN+rVV10 relaxation, perturbation theory with a field and Allen–Feldman sums in our DFT code (113 atoms): 369 s on 16 vCPUs (AMD EPYC)."]}